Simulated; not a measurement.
{"formula": "Zn2SiO4", "space_group": "R-3", "property": "relaxed structure and ground state", "method": {"name": "vdW-DF3-opt2", "program": "VASP 6.6.1", "in_general": "The crystal is relaxed with density functional theory in VASP, a plane-wave PAW code, using vdW-DF3-opt2, a nonlocal van der Waals functional, with spin. DFT starts from a learned potential's guess (PET-MAD or PET-OMat) where that lies near the starting structure, and from the starting structure too where the guess goes far. A few collinear magnetic orders are tried wherever a moment survives, and the relaxation keeps the starting symmetry unless such an order lowers it. All this is at 0 K, for perfectly ordered crystals, without zero-point energy, spin–orbit coupling or a Hubbard U. VASP gives the energies, forces and stresses, and our own optimiser moves the atoms and the cell, with the stress corrected for the finite cutoff."}, "values": {"volume_Å3_per_atom": 12.59, "density_g_per_cm3": 4.2, "formation_energy_eV_per_atom": -2.174, "band_gap_eV": 2.8, "least_direct_gap_eV": 2.8, "magnetic_order": "none"}, "structure": {"cell": {"a": 14.008, "c": 9.338}, "sites": [["Zn", "18f", 0.0177, 0.2097, 0.0843], ["Zn", "18f", 0.0229, 0.2146, 0.4183], ["Si", "18f", 0.0161, 0.2118, 0.7503], ["O", "18f", 0.0034, 0.3223, 0.7485], ["O", "18f", 0.0778, 0.2063, 0.8968], ["O", "18f", 0.0827, 0.2083, 0.6064], ["O", "18f", 0.1052, 0.2156, 0.2499]], "relaxed_in": "vdW-DF3-opt2", "starting_structure": "a measured one from the Crystallography Open Database", "before_relaxation": {"space_group": "R-3", "cell": {"a": 13.948, "c": 9.315}, "sites": [["Zn", "18f", 0.0174, 0.2091, 0.0846], ["Zn", "18f", 0.0231, 0.215, 0.4186], ["Si", "18f", 0.0161, 0.2116, 0.7506], ["O", "18f", 0.0042, 0.322, 0.751], ["O", "18f", 0.0773, 0.2056, 0.8964], ["O", "18f", 0.0836, 0.2092, 0.6074], ["O", "18f", 0.106, 0.2164, 0.2505]]}}, "measured": ["Measured at an unlisted temperature: a = 13.948 Å and c = 9.315 Å (Klaska et al., Acta Crystallographica B, 1978; COD 9007627). The relaxed volume is 1.1% larger. In the measured cell, the relaxed fractional coordinates put every atom within 0.03 Å of its measured place."], "notes_on_the_results": {"notes": ["Relaxed Zn₂SiO₄: space group R-3, 42 atoms in the primitive cell, 12.59 Å³ per atom, 4.20 g/cm³", "Neighbours: Zn1 and Zn2 have 4 O at 1.95 to 1.99 Å [ZnO₄ tetrahedron, angles 103 to 117°]. Si has 4 O (2 at 1.64 and 2 at 1.65 Å) [SiO₄ tetrahedron]. O1, O2, O3 and O4 have 1 Si at 1.64 to 1.65 Å and 2 Zn at 1.95 to 1.99 Å. The shortest Zn–Si distance is 3.10 Å and Zn–Zn 3.12 Å.", "Formation energy: −2.174 eV per atom, from hcp Zn (space group P6_3/mmc), Si (space group Fd-3m) and O₂ molecules.", "Magnetism: no moments survive from a start with parallel spins.", "Band gap (vdW-DF3-opt2): 2.80 eV, direct, at Γ."]}, "run_times": {"this_calculation": ["The learned potential PET-MAD, first guess at the structure, which DFT may not use (42 atoms): 16 s on 4 vCPUs (AMD EPYC).", "VASP, vdW-DF3-opt2 single point, 2 runs (42 atoms): 5.6 min (3×3×3 k-mesh, spin-polarised, light settings) and 7.2 min (54 k-points) on 32 vCPUs (AMD EPYC).", "The learned potential PET-OMat, finite-difference Hessian to precondition DFT's relaxation (42 atoms): 14 s on 4 vCPUs (AMD EPYC).", "VASP, vdW-DF3-opt2 relaxation (42 atoms, 3×3×3 k-mesh, 3 steps): 8.4 min on 32 vCPUs (Intel Xeon).", "VASP, vdW-DF3-opt2 single point with band energies (42 atoms, 3×3×3 k-mesh, bands at 50 k-points): 15 min on 32 vCPUs (AMD EPYC).", "Together these used 19 vCPU-hours."]}}